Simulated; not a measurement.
{"formula": "MgZrS3", "space_group": "P2_1/m", "property": "band gap", "method": {"name": "HSE06, without phonons or spin–orbit coupling, but for the values that name the coupling", "program": "dft", "known_error": "In our tests on 150 semiconductors to which it gave 1 to 4 eV, HSE06 missed the measured gap by 0.3 eV on average, and was up to about 1 eV too narrow in ionic ones."}, "structure": {"cell": {"a": 6.507, "b": 3.72, "c": 9.065, "beta": 101.44}, "sites": [["Mg", "2e", 0.2179, 0.25, 0.4615], ["Zr", "2e", 0.3468, 0.25, 0.8341], ["S", "2e", 0.5428, 0.25, 0.3427], ["S", "2e", 0.7291, 0.25, 0.9954], ["S", "2e", 0.9925, 0.25, 0.6717]], "relaxed_in": "r²SCAN", "starting_structure": "a calculated one from the Alexandria database"}, "values": {"band_gap_eV": 1.89, "gap_type": "direct", "valence_top_at": "Γ", "conduction_bottom_at": "Γ", "least_direct_gap_eV": 1.89, "band_gap_with_spin_orbit_eV": 1.88}, "ground_state": {"method": "r²SCAN", "program": "dft", "energy_above_hull_meV_per_atom": 46, "band_gap_eV": 1.42, "magnetic_order": "none"}, "notes_on_the_results": {"notes": ["The gap with spin–orbit coupling is HSE06's, less the 0.01 eV that the coupling takes from the gap in r²SCAN on this structure."]}, "run_times": {"this_property": ["HSE06 single point with band energies (10 atoms, 72 k-points, bands at 5 k-points): 24 s on 16 vCPUs (AMD EPYC).", "r²SCAN+SOC single point with band energies (10 atoms, 48 k-points, with a search for the band edges over many further k-points): 13 s on 16 vCPUs (AMD EPYC).", "Together these used 9.9 vCPU-minutes.", "Of these, the runs added for a study of the band edges with spin–orbit coupling (methods run: r²SCAN+SOC) used 3.5 vCPU-minutes.", "A calculation may also rest on runs that weren't added for it."]}}